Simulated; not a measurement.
{"formula": "Cu3Au8Zn2", "space_group": "Cmmm", "property": "orbital make-up of the electronic states", "method": {"name": "r²SCAN, with Löwdin's projections of the states", "program": "our DFT code", "known_error": "In our tests on 61 crystals, our DFT code and VASP agreed within 0.05 eV on a centre and 1 point on a share nine times in ten, but another choice of orbitals often changes a share by 10 to 60% of itself, and typically moves a centre by 0.1 eV, or by 0.3 for an early metal's d and 0.7 for a metal's p."}, "notes": ["Our DFT code projects the states on free atoms' orbitals, made orthogonal by Löwdin's method, and our own script averages over energy, so counts and shares are approximate.", "A shell's centre is the mean energy of the middle 80% of its filled states, over all its element's atoms, and its marks are the means around their 10% and 90% points. Its count includes its share of the bonds, so a formally empty shell has one too.", "In our tests against measurement (in arXiv:1505.05245 and arXiv:2007.11150), r²SCAN put the d states of Zn and Cd 1.6 to 3.2 eV too high.", "Energies are from the Fermi level, and states are counted down to −12 eV, or −17 for Zn 3d. A shell may have gaps between its marks, so its centre is a mean and needn't be a level. Weight in a distant band can pull a mark far out, and the centre too.", "Densities of states are of both spins, and are converged to about 5%, except beside narrow peaks and in dips. Those at the Fermi level are averaged over about 0.1 eV, so beside a steep edge they take in its tail.", "These states are calculated without spin–orbit coupling, which would split Au 5d."], "caution": "Some of these results are doubtful; see the notes after them.", "structure": {"cell": {"a": 7.796, "b": 14.351, "c": 3.992}, "sites": [["Cu", "2a", 0, 0, 0], ["Cu", "4h", 0.2506, 0, 0.5], ["Au", "4j", 0, 0.1278, 0.5], ["Au", "4j", 0, 0.3733, 0.5], ["Au", "8p", 0.2454, 0.3761, 0], ["Zn", "4i", 0, 0.2499, 0]], "relaxed_in": "r²SCAN", "starting_structure": "a calculated one from the Alexandria database"}, "values": {"filled_shells": {"Cu 3d": {"electrons_per_atom": 9.8, "centre_eV": -2.45, "lower_mark_eV": -4.5, "upper_mark_eV": -1.7}, "Au 5d": {"electrons_per_atom": 9.8, "centre_eV": -4.74, "lower_mark_eV": -6.6, "upper_mark_eV": -2.8}, "Zn 3d": {"electrons_per_atom": 10.0, "centre_eV": -7.67, "lower_mark_eV": -7.9, "upper_mark_eV": -6.4}}, "states_at_the_fermi_level_per_eV_per_atom": 0.25, "mean_states_per_eV_per_atom_in_ranges_from_the_fermi_level": {"−1.5 to 0 eV": 0.28, "−0.3 to 0 eV": 0.23, "0 to 0.3 eV": 0.26, "0 to 1.5 eV": 0.29}, "shares_at_the_fermi_level_percent": {"Au 5d": 14, "Cu 3d": 9, "the rest": 77}, "states_at_the_fermi_level_per_eV_per_atom_of_its_element": {"Cu 3d": 0.091, "Au 5d": 0.056, "Zn 3d": 0.005}}, "ground_state": {"method": "r²SCAN", "program": "our DFT code", "energy_above_hull_meV_per_atom": 63, "magnetic_order": "none"}, "notes_on_the_results": {"notes": ["Within 1.5 eV of the Fermi level the density of states, per eV and atom and averaged over about 0.1 eV, is highest (0.44) at the lower end of that range. Within 1.5 eV of the Fermi level it is lowest (0.23) at −0.25 eV.", "The rest of the states lies in shells that aren't named, such as most elements' outer s, or in no orbital, as between the atoms. At the Fermi level it is so large that the named shells are a poor description. Most metals' empty p shells aren't projected on, so their neighbours' counts and shares take in part of that weight."]}, "run_times": {"this_property": ["Our DFT code, r²SCAN single point with density of states (13 atoms, 225 k-points, 1,700-point k-mesh for the density of states): 74 s on 16 vCPUs (Intel Xeon)."]}}